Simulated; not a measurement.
{"formula": "Y2Pd3ZnSn4", "space_group": "P-4m2", "property": "electric field gradients and quadrupole couplings", "method": {"name": "r²SCAN", "program": "our DFT code", "known_error": "In our tests on 74 crystals, 83 quadrupole couplings of various elements lay typically 10% from the measured ones, and within 25% four times in five, though small ones can be far off."}, "notes": ["The gradients are for atoms at rest. Vzz is the tensor's principal value of largest size. A coupling is the size of eQVzz/h, for the isotope's tabulated quadrupole moment Q (Stone, IAEA, INDC(NDS)-0833, 2021). A site's number counts its element's sites in the structure's order.", "Spin–orbit coupling is left out, which can move the gradients at and beside Sn. In our tests it moved some heavy elements' by next to nothing, and Bi's in Bi₂Se₃ by over half."], "caution": "Some of these results are doubtful; see the notes after them.", "values": {"sites": {"Y": {"Vzz_1e21_V_per_m2": 4.52, "asymmetry": 0.05}, "Pd1": {"Vzz_1e21_V_per_m2": -2.12, "asymmetry": 0.0, "isotope": "105Pd", "quadrupole_coupling_size_MHz": 33.9, "highest_NQR_line_MHz": 10.2}, "Pd2": {"Vzz_1e21_V_per_m2": -4.02, "asymmetry": 0.03, "isotope": "105Pd", "quadrupole_coupling_size_MHz": 64.1, "highest_NQR_line_MHz": 19.2}, "Zn": {"Vzz_1e21_V_per_m2": -1.45, "asymmetry": 0.0, "Vzz_axis": "along c", "isotope": "67Zn", "quadrupole_coupling_size_MHz": 4.29, "highest_NQR_line_MHz": 1.29}, "Sn1": {"Vzz_1e21_V_per_m2": -11.0, "asymmetry": 0.0}, "Sn2": {"Vzz_1e21_V_per_m2": -10.1, "asymmetry": 0.0}, "Sn3": {"Vzz_1e21_V_per_m2": 2.7, "asymmetry": 0.6}}}, "structure": {"cell": {"a": 4.298, "c": 11.625}, "sites": [["Y", "2g", 0, 0.5, 0.2408], ["Pd", "1a", 0, 0, 0], ["Pd", "2g", 0, 0.5, 0.6407], ["Zn", "1b", 0.5, 0.5, 0], ["Sn", "1c", 0.5, 0.5, 0.5], ["Sn", "1d", 0, 0, 0.5], ["Sn", "2g", 0, 0.5, 0.8621]], "relaxed_in": "r²SCAN", "starting_structure": "a guess, made by putting other elements into a known structure and scaling its cell"}, "ground_state": {"method": "r²SCAN", "program": "our DFT code", "energy_above_hull_meV_per_atom": 55, "magnetic_order": "none"}, "notes_on_the_results": {"notes": ["The gradient at Pd1 and Pd2 is what is left of large parts that cancel. In our repeats of gradients over 0.3 × 10²¹ V/m² that passed our other checks, our DFT code's and VASP's sizes differed by over a quarter at 3 of 36 sites of Pd and 12 of 55 of Pt.", "At Y, Pd1, Pd2, Sn1, Sn2 and Sn3, a coarser mesh of k-points may change the gradient by up to a quarter, or by 0.04 × 10²¹ V/m² where it is small."]}, "run_times": {"this_property": ["Our DFT code, r²SCAN single point with electric field gradients (10 atoms, 1,960 k-points): 57 s on 16 vCPUs (Intel Xeon).", "Our DFT code, r²SCAN single point with electric field gradients (10 atoms, 864 k-points): 79 s on 4 vCPUs (Intel Xeon).", "Together these used 20 vCPU-minutes."]}}